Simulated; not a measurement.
{"formula": "Ag2BeSnSe4", "space_group": "I-4", "property": "piezoelectric response", "method": {"name": "r²SCAN+rVV10, from the Berry phases and stresses of strained cells, the Born charges and the vibrations at Γ, at 0 K, with the response to a field in r²SCAN", "program": "dft", "known_error": "In our tests of r²SCAN on three crystals like wurtzite, d₃₃ was 2 to 20% from the measured one, and a soft crystal's coefficients, or those whose electrons' and atoms' parts largely cancel, can be much further off."}, "notes": ["The coefficients are the independent ones of one domain, in Voigt's notation, with x along a and y in the plane of a and b. e is for a held strain, and d for a free crystal.", "The values leave out spin–orbit coupling.", "The remaining notes are on the crystal's structure and ground state.", "r²SCAN+rVV10 puts Cu's and Ag's filled d levels too high, so such a compound's gap is typically 0.6 to 1.1 eV too narrow, and can close."], "caution": "Some of these results are doubtful; see the notes after them.", "structure": {"cell": {"a": 5.966, "c": 10.841}, "sites": [["Ag", "2a", 0, 0, 0], ["Ag", "2c", 0, 0.5, 0.25], ["Be", "2b", 0, 0, 0.5], ["Sn", "2d", 0, 0.5, 0.75], ["Se", "8g", 0.216, 0.227, 0.6126]], "relaxed_in": "r²SCAN+rVV10", "starting_structure": "a calculated one from the Alexandria database"}, "values": {"largest_longitudinal_e_C_per_m2": 0.32, "largest_longitudinal_d_pC_per_N": null, "largest_shear_d_pC_per_N": null, "size_of_hydrostatic_d_pC_per_N": 0.0, "largest_longitudinal_g_mV_m_per_N": 90.1, "largest_thickness_coupling_k2_percent": 1.1, "largest_shear_thickness_coupling_k2_percent": null, "largest_clamped_film_e31f_C_per_m2": 0.43, "largest_harvesting_figure_GPa": null, "e_C_per_m2": {"e14": 0.37, "e15": 0.0, "e31": 0.03, "e36": 0.08}, "d_pC_per_N": null, "elastic_constants_GPa": {"C11": 78.3, "C12": 53.2, "C13": 52.2, "C33": 67.8, "C44": 16.4, "C66": 26.8, "C16": -0.6}}, "ground_state": {"method": "r²SCAN+rVV10", "program": "dft", "energy_above_hull_meV_per_atom": 15, "magnetic_order": "none"}, "notes_on_the_results": {"notes": ["Strain coefficients, for a free crystal, as calculated but too unsure to count: d₁₄ = 22.5, d₁₅ = −0.2, d₃₁ = 1.2 and d₃₆ = 3.2 pC/N.", "The longitudinal e is largest in size along (x, y, z) = (0.58, 0.58, 0.58), at +0.32 C/m². Of that, −0.62 comes from the electrons with the atoms held, and +0.94 from the atoms' shifts.", "A plate's most nearly longitudinal thickness vibration has a coupling k² of up to 1.1%, with the plate's normal along (x, y, z) = (0.56, 0.56, 0.61). Along it, the static permittivity with the cell held is 11.0, and the stiffness against stretching is 86 GPa. A shear thickness vibration's k² is too unsure to count as a result, since a small error in the forces would change it by more than a quarter.", "In a film that its substrate holds in the plane, the transverse coefficient e₃₁,f, which is the charge on its faces for a stretch in the plane, is up to 0.43 C/m² in size, with the film's normal along (x, y, z) = (0.60, 0.51, 0.61). Its square over the permittivity is too unsure to count as a result, since a small error in the forces would change that by more than a quarter.", "The strain coefficients d are too unsure to count one by one, since together they would change by more than a quarter with C₁₁, C₂₂, … C₆₆ each 1 GPa stiffer and the vibrations stiffer by their likely error. Most of that change comes from the vibrations, the lowest of which is at 23 cm⁻¹. So stiffened, the largest longitudinal d would be 6.8 pC/N and the largest shear coefficient would be 16.3 pC/N. A plate's largest voltage coefficient g is less sensitive, and is 90.1 mV m/N in size, with the field along (x, y, z) = (0.57, 0.57, 0.58). The crystal isn't polar, so an equal pressure on all sides gives no polarisation.", "Those oversensitive figures came out as follows: the shear k² 7.9%, e₃₁,f²/ε 1.9 GPa, the largest longitudinal d 9.3 pC/N and the largest shear coefficient 22.5 pC/N."]}, "run_times": {"this_property": ["r²SCAN+rVV10 finite-difference Γ-point phonons with their ground state (8 atoms, 128 k-points): 2.7 min on 16 vCPUs (AMD EPYC).", "r²SCAN DFPT permittivity and Born charges with their ground state (8 atoms, 128 k-points, 1,008-point k-mesh for the field's response in a reduced basis): 13 min on 16 vCPUs (Intel Xeon).", "r²SCAN+rVV10 single point with Berry-phase polarisation, 5 runs (8 atoms, 8×8×8 k-mesh): 36 to 94 s each on 16 vCPUs, summing to 5.1 min.", "Together these used 5.6 vCPU-hours."]}}